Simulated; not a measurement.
{"formula": "YbCu4Cd", "space_group": "F-43m", "property": "electric field gradients and quadrupole couplings", "method": {"name": "r²SCAN", "program": "dft", "known_error": "In our tests on 74 crystals, 83 quadrupole couplings of various elements lay typically 10% from the measured ones, and within 25% four times in five, though small ones can be far off."}, "notes": ["The gradients are for atoms at rest. Vzz is the tensor's principal value of largest size. A coupling is the size of eQVzz/h, for the isotope's tabulated quadrupole moment Q (Stone, IAEA, INDC(NDS)-0833, 2021).", "Spin–orbit coupling is left out, which can move the gradients at and beside Yb. In our tests it moved some heavy elements' by next to nothing, and Bi's in Bi₂Se₃ by over half.", "The remaining notes are on the crystal's structure and ground state.", "r²SCAN binds trivalent Yb too weakly, by about 0.6 eV for each Yb atom beyond its usual error, and divalent YbCl₂ by 0.4, in our tests against measurement. It also puts Yb's filled 4f levels too high, which narrows the gap of a compound of divalent Yb or closes it."], "caution": "The crystal's structure or ground state is in some doubt; see the notes after the results.", "values": {"sites": {"Yb": {"Vzz_1e21_V_per_m2": 0.0}, "Cu": {"Vzz_1e21_V_per_m2": -4.09, "asymmetry": 0.0, "Vzz_axis": "along ⟨111⟩", "isotope": "63Cu", "quadrupole_coupling_size_MHz": 21.8, "highest_NQR_line_MHz": 10.9}, "Cd": {"Vzz_1e21_V_per_m2": 0.0}}}, "structure": {"cell": {"a": 7.13}, "sites": [["Yb", "4a", 0, 0, 0], ["Cu", "16e", 0.6242, 0.6242, 0.6242], ["Cd", "4c", 0.25, 0.25, 0.25]], "relaxed_in": "r²SCAN", "starting_structure": "a measured one from the Crystallography Open Database"}, "ground_state": {"method": "r²SCAN", "program": "dft", "energy_above_hull_meV_per_atom": 0, "magnetic_order": "none"}, "notes_on_the_results": {"notes": ["Among the atoms of Cu, Vzz lies along 4 different directions.", "By Löwdin's projections, Cu's d orbitals hold 9.77 electrons, and dxy + dx²−y² − (dxz + dyz)/2 − dz² is +0.01, with z along the axis of Vzz. These counts move charge from anions to cations, so they compare only between sites with like neighbours, and to about 0.03 electron. A positive imbalance makes Vzz more positive, but uneven p orbitals, which aren't counted, often outweigh it.", "The remaining notes are on the crystal's structure and ground state.", "Spin–orbit coupling takes the ground state's density of states at the Fermi level from 0.72 to 0.89 per eV per atom. So large a change may come from a sharp peak, and is then unreliable."]}, "run_times": {"this_property": ["r²SCAN single point with electric field gradients, 2 runs (6 atoms): 32 s (13×13×13 k-mesh) and 43 s (16×16×16 k-mesh) on 4 vCPUs (AMD EPYC).", "r²SCAN single point (6 atoms, 1,024 k-points): 19 s on 4 vCPUs (AMD EPYC).", "Together these used 6.3 vCPU-minutes."]}}